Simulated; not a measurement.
{"formula": "Sr2MgNbO6", "space_group": "Fm-3m", "property": "plasma frequency and Fermi velocity", "method": {"name": "r²SCAN", "program": "The DFT code and BoltzTraP2 26.3.1", "known_error": "In our tests on 28 metals, its plasma frequencies missed the measured ones by 13% in the median and were mostly too high, most of all in the magnets Fe and FeSn, at 1.7 and 2.6 times the measured."}, "notes": ["BoltzTraP2 interpolated the bands from 364 irreducible k-points. The sums over the Fermi surface are at 300 K, without spin–orbit coupling. The plasma frequency is Drude's, unscreened. All electrons are taken to have one mean free path λ, which isn't calculated. Correlations that make electrons heavier are left out.", "These are the figures of the magnetic order that is given, and can change much with that order.", "The remaining notes are on the crystal's structure and ground state.", "r²SCAN can give a metal moments that are too large, or that the real one lacks, and can choose the wrong order."], "caution": "The crystal's structure or ground state is in some doubt; see the notes after the results.", "structure": {"cell": {"a": 8.004}, "sites": [["Sr", "8c", 0.25, 0.25, 0.25], ["Mg", "4a", 0, 0, 0], ["Nb", "4b", 0.5, 0.5, 0.5], ["O", "24e", 0.2537, 0, 0]], "relaxed_in": "r²SCAN", "starting_structure": "a calculated one from the Open Quantum Materials Database"}, "values": {"plasma_frequency_eV": 2.02, "rms_fermi_velocity_1e5_m_per_s": 2.58, "resistivity_times_mean_free_path_1e-16_ohm_m2": 31.8, "spin_polarisation_of_current_percent": -100}, "ground_state": {"method": "r²SCAN", "program": "dft", "energy_above_hull_meV_per_atom": 91, "magnetic_order": "ferromagnetic"}, "notes_on_the_results": {"notes": ["The mean plasma frequency is 0.07 eV for the majority spin and 2.02 eV for the minority spin, which add in squares. In these sums the two spins have 0.00 and 0.30 states per eV and atom. With one relaxation time, the current's spin polarisation is 100%, in favour of the minority spin.", "The remaining notes are on the crystal's structure and ground state.", "The crystal's carriers and moments are those of holes in its anions' p bands. A functional without exact exchange spreads such holes too far, and so can a hybrid on the same symmetric structure. A real crystal would probably trap them, on single anions or in bonds between two, and not be a magnetic metal."]}, "run_times": {"this_property": ["r²SCAN single point with band energies (10 atoms, 9×9×9 k-mesh, bands at 29 k-points, spin-polarised): 30 s on 4 vCPUs (Intel Xeon).", "r²SCAN single point with band energies, 6 runs (10 atoms, 9×9×9 k-mesh, spin-polarised): from 5 s (bands at 72 k-points) to 18 s (bands at 320 k-points) on 16 vCPUs, summing to 63 s.", "BoltzTraP2, band interpolation and Boltzmann transport, 4 runs (10 atoms, 12 bands): from 4 s (29 irreducible k-points) to 8 s (364 irreducible k-points) on 4 vCPUs (AMD EPYC), summing to 23 s.", "Together these used 20 vCPU-minutes."]}}